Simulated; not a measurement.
{"step": "SiH2Cl2* → SiHCl2* + H*", "covered_by": "Ni*, 9 in the cell, or 7.8 a nm²", "face": "NiSi(111)", "about": "Part of a network of reactions for the thermal atomic layer deposition of NiSi on itself. The slab was cut from the crystal at rev-vdW-DF2's lattice (a = 5.156, b = 3.364, c = 5.600 Å), and is 8.2 Å thick, with its lowest 57% of atoms held and Ni and Si outermost. In rev-vdW-DF2 it had the lowest surface energy, by only 1 to 3%, of 39 endings of 9 low-index faces that aren't polar, each in its smallest cell, at chemical potentials midway between those of the film's equilibria with its two neighbouring solids. In rev-vdW-DF2's tests of this slab with Cl, CO and an adatom, a finer k-mesh than the energies' moved an energy of adsorption by up to 0.01 eV (0.8%), a wider cell (where the site was the same) by 0.009 eV (0.7%), and more held layers by 0.03 eV (2.3%), where the percentages are of those energies' mean size.", "method": "Plane-wave PAW DFT in our DFT code. rev-vdW-DF2 made the structures and vibrations, from starts that learned potentials proposed, and r²SCAN+rVV10, optB88-vdW and RPBE are single points on those structures. optB88-vdW is close kin to rev-vdW-DF2, so their agreement shows little. RPBE has no dispersion, so it binds large fragments too weakly, to the slab and to each other. A star marks what is adsorbed. Energies are electronic, with no zero-point energy unless they say so. PET-MAD ran with D3 dispersion. The slab is Ni42Si48, with its lowest 51 atoms held, in a cell of 1.16 nm² by 25 Å, with a dipole correction. Its k-mesh is 2×2 shifted for structures and 3×3 shifted for energies, which are extrapolated from a Gaussian smearing of 0.2 eV. Each energy had a search for lower electronic states. rev-vdW-DF2's also tested for a magnet, and the other methods have spin only where it found one. But r²SCAN+rVV10, which favours magnets, was tried with spin on this layer in any case. In a bond or a structure the slab's atoms are marked (s) and the layer's (l), and z is from the slab's highest atom under the layer alone. Atoms count as bonded within 1.22 times the sum of their covalent radii plus 0.1 Å, and hollows of different stacking aren't told apart. Wavenumbers are with the slab held still, so by the reduced mass the stretch of a bond to one of its atoms is too low, by up to about half where that atom is much the lighter. The layer is held still too, so the stretch of a heavy atom's bond to one of its light atoms can be several times too low. The layer serves as the surface. Its atoms stay near their places in the lowest arrangement found in which all touch the slab, and none of the slab's moves by over about 1.8 Å. Each energy is taken against that layer alone. Whatever the equation names is added to the whole layer. Whether such a layer would form, or last at a process's temperature, isn't tested here. Each reactant and product is at its lowest found, in a cell of its own with the whole layer.", "the_layer_alone_in_rev-vdW-DF2": {"copies_by_their_bonds": {"Ni to 1 Ni and 3 Si": 6, "Ni to 2 Ni and 3 Si": 3}, "contacts_of_bonding_length_between_copies": {"Ni–Ni": 9}}, "search": "The learned potential PET-MAD began 18 scans and 40 guesses with the bonds half made, and refined the lowest. DFT tried 2 of its lowest paths, and a lower one may exist. Moves between sites are taken to be faster than the step.", "known_errors": ["Against 15 barriers of small molecules on Ru, Rh, Ir and NiAl, derived from measurements (three are those of functionals that match molecular beams, one of them RPBE), the mean absolute error was 0.41 eV (46% of the mean size) in rev-vdW-DF2, 0.50 (55%) in r²SCAN+rVV10, 0.35 (39%) in optB88-vdW and 0.16 (18%) in RPBE. On average rev-vdW-DF2 put the 7 from the gas 0.56 eV (77%) too low, the 5 splittings on the surface 0.29 eV (31%) too low and the 3 recombinations 0.28 eV (22%) too high. In rev-vdW-DF2, 29 differences between them of over 0.2 eV (0.87 on average) were 58% off, and 86% had the right sign. So rev-vdW-DF2 missed our pass mark (0.2 eV and 25%, with differences under 50% off and 85% right in sign). RPBE met it. Trends between faces are barely tested. No measured case had a halogen, a precursor or a large ligand, or was on Mo or a silicide.", "That check is of clean faces. Among spectators only two values were checked, water's binding among O on Ru and CO's barrier to burning among O on Rh (with 0.44 of a layer, against the measured 0.5), and the mean absolute error was 0.18 eV (20% of the mean size) in rev-vdW-DF2, 0.33 (37%) in r²SCAN+rVV10, 0.18 (21%) in optB88-vdW and 0.27 (30%) in RPBE. These are too few for a pass.", "A lower arrangement may exist. A fragment that is no step's reactant has seldom had such a start.", "Of 161 random states and tops on covered faces, a search twice as long from another seed found one lower by over 0.1 eV for 29 (18%), by 1.12 eV at most, and only a higher one for 25. It found one for 1 of the 2 that had none.", "In 14 random cases with no spin in the narrower cells, VASP's r²SCAN+rVV10 gave the saddles' heights over their two ends within 0.008 eV of this program's on average (1.0% of their mean size), and 0.04 eV at worst."], "outcome": "On the lowest proposed path DFT couldn't converge this step's saddle, so the barrier is only an estimate, which may be too high or too low. The top is no stationary point: DFT relaxed it with its reacting coordinates held where PET-MAD's path was highest, and with springs on any other bond within the adsorbate that was about to part. ", "reaction_energy_eV": {"covered": {"rev-vdW-DF2": -0.69, "r²SCAN+rVV10": -0.7, "optB88-vdW": -0.73, "RPBE": -0.64, "range": "0.09 eV, 13% of their mean size (0.04 eV without RPBE)", "signs": "agree"}, "clean": {"rev-vdW-DF2": -1.27, "r²SCAN+rVV10": -1.47, "optB88-vdW": -1.24, "RPBE": -1.21}}, "in_rev-vdW-DF2": {"apart": {"SiH2Cl2*": "Cl to 1 Ni; Si to 2 Ni; H to 1 Ni (×2)", "SiHCl2*": "Cl to 1 Ni (×2); Si to 2 Ni", "H*": "H to 2 Ni"}, "at_the_top": {"bonds_to_the_slab_Å": {"Si2–Ni(l)": [2.2, 2.36], "H4–Ni(l)": [1.58], "Cl5–Ni(l)": [2.22, 2.39]}, "own_bonds_Å": {"Cl1–Si2": 2.08, "Si2–H3": 1.48, "Si2–H4": 1.73, "Si2–Cl5": 2.59}, "bader_charge_e": -0.33, "bader_charges_e": {"Cl1": -0.75, "Si2": 1.98, "H3": -0.62, "H4": -0.43, "Cl5": -0.53}, "work_function_eV": {"the_layer_alone": 4.85, "with_it": 5.16}, "wavenumbers_cm-1": "24 43 100 125 151 212 235 309 465 507 675 751 1030 1609 2179", "structure_Å": "Cl1 0.00 0.00 3.64; Si2 -1.80 -0.46 2.70; H3 -2.83 -0.60 3.75; H4 -1.51 -2.13 2.40; Cl5 -2.55 2.02 2.63; Ni(l) -2.34 0.64 0.69; Ni(l) -1.70 -1.71 0.89; Ni(l) -2.08 3.16 0.79"}}, "notes": ["SiH2Cl2* is bound differently on the clean face (no bond to the slab), so the two faces' values are of unlike states.", "The two faces' tops are bound in unlike ways, so their difference includes a change of path.", "Where a top lies below the reactants or the products, the barrier is only the rise to the higher of those."], "doubts": ["Some of these results are doubtful; see the notes after them."], "notes_on_the_results": {"doubts": ["SiH2Cl2* has a pose 0.26 eV lower in rev-vdW-DF2 that counts as broken, though its Si–Cl distance is only 2.73 Å, so its energy depends on where a bond is taken to end.", "In rev-vdW-DF2 2 of 3 starts of SiH2Cl2* didn't stay as they were. The lowest of those became SiH2Cl* + Cl*, 0.26 eV below the given state, which may be short-lived.", "On PET-MAD 89 of 112 starts of SiH2Cl2* broke up, so it may split as it lands. Its state is only the lowest that stayed whole.", "In rev-vdW-DF2 1 of 5 starts of SiHCl2* didn't stay as they were. The lowest of those became SiCl2* + H*, 0.08 eV below the given state, which may be short-lived."]}, "run_times": ["a search for a fragment's layers with the learned potential PET-MAD (117 atoms): 2,787 s on 16 vCPUs (AMD EPYC).", "anneals by molecular dynamics, and relaxations with a learned potential, and not DFT (99 atoms): 106 s on one shared H100.", "relaxations with a learned potential, and not DFT (99 atoms): 1 s on one shared H100.", "rev-vdW-DF2 relaxation of a slab in our DFT code, 5 runs (99 atoms): 80 to 168 s each on 16 vCPUs (AMD EPYC, Intel Xeon).", "rev-vdW-DF2 single point on a slab in our DFT code, with a search for lower electronic states, 3 runs (99 to 104 atoms): 52 to 725 s each on 16 vCPUs (AMD EPYC, Intel Xeon).", "a search for a fragment's poses with the learned potential PET-MAD (104 atoms): 856 s on 16 vCPUs (AMD EPYC).", "a search for a step's saddles with the learned potential PET-MAD (104 atoms): 1,020 s on 16 vCPUs (AMD EPYC).", "rev-vdW-DF2 search for a saddle and its ends in our DFT code, with the learned potential PET-MAD choosing the steps (104 atoms): 1,430 s on 16 vCPUs (Intel Xeon).", "r²SCAN+rVV10 single point on a slab in our DFT code, with a search for lower electronic states, 3 runs (99 to 104 atoms): 136 to 349 s each on 16 vCPUs (AMD EPYC, Intel Xeon).", "optB88-vdW single point on a slab in our DFT code, with a search for lower electronic states, 2 runs (99 to 104 atoms): 61 to 86 s each on 16 vCPUs (AMD EPYC, Intel Xeon).", "RPBE single point on a slab in our DFT code, with a search for lower electronic states, 2 runs (99 to 104 atoms): 45 to 71 s each on 16 vCPUs (AMD EPYC).", "r²SCAN+rVV10 single point on a slab in our DFT code, with a search for lower electronic states (104 atoms): 243 s on 32 vCPUs (AMD EPYC).", "rev-vdW-DF2 force constants of an adsorbate by finite differences in our DFT code (104 atoms): 520 s on 16 vCPUs (AMD EPYC)."]}